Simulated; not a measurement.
{"formula": "HgZnS2", "space_group": "Pna2_1", "property": "piezoelectric response", "method": {"name": "r²SCAN, from the Berry phases and stresses of strained cells, the Born charges and the vibrations at Γ, at 0 K", "program": "dft", "known_error": "In our tests of r²SCAN on three crystals like wurtzite, d₃₃ was 2 to 20% from the measured one, and a soft crystal's coefficients, or those whose electrons' and atoms' parts largely cancel, can be much further off."}, "notes": ["The coefficients are the independent ones of one domain, in Voigt's notation, with x along a and y in the plane of a and b. e is for a held strain, and d for a free crystal. Both change sign in the inverted crystal.", "The values leave out spin–orbit coupling."], "caution": "The crystal's structure or ground state is in some doubt; see the notes after the results.", "values": {"largest_longitudinal_e_C_per_m2": 0.45, "largest_longitudinal_d_pC_per_N": 6.7, "largest_shear_d_pC_per_N": 12.7, "size_of_hydrostatic_d_pC_per_N": 1.3, "largest_longitudinal_g_mV_m_per_N": 51.7, "largest_thickness_coupling_k2_percent": 1.3, "largest_shear_thickness_coupling_k2_percent": 3.2, "largest_clamped_film_e31f_C_per_m2": 0.5, "largest_harvesting_figure_GPa": 2.0, "e_C_per_m2": {"e15": 0.25, "e24": 0.24, "e31": 0.29, "e32": 0.33, "e33": -0.45}, "d_pC_per_N": {"d15": 12.7, "d24": 11.8, "d31": 3.6, "d32": 4.4, "d33": -6.7}, "elastic_constants_GPa": {"C11": 98.2, "C12": 55.1, "C13": 44.5, "C22": 101, "C23": 46.6, "C33": 121, "C44": 20.2, "C55": 19.5, "C66": 22.8}}, "structure": {"cell": {"a": 6.876, "b": 8.001, "c": 6.549}, "sites": [["Hg", "4a", 0.0878, 0.1244, 0], ["Zn", "4a", 0.0781, 0.6258, 0.0032], ["S", "4a", 0.0664, 0.6099, 0.6467], ["S", "4a", 0.0975, 0.1397, 0.6096]], "relaxed_in": "r²SCAN", "starting_structure": "a calculated one from the Alexandria database"}, "ground_state": {"method": "r²SCAN", "program": "dft", "energy_above_hull_meV_per_atom": 22, "magnetic_order": "none"}, "notes_on_the_results": {"notes": ["The longitudinal e is largest in size along c, at −0.45 C/m². Of that, +0.87 comes from the electrons with the atoms held, and −1.32 from the atoms' shifts.", "A plate's most nearly longitudinal thickness vibration has a coupling k² of up to 1.3%, with the plate's normal along c. Along it, the static permittivity with the cell held is 14.0, and the stiffness against stretching is 121 GPa. A shear thickness vibration's k² is up to 3.2%, with the normal along (x, y, z) = (0.00, 0.53, 0.85). Its motion is along (x, y, z) = (0.00, 0.91, −0.42), with an e of 0.34 C/m² in size and a stiffness at zero field of 28.6 GPa. The static permittivity along that normal is 13.6.", "In a film that its substrate holds in the plane, the transverse coefficient e₃₁,f, which is the charge on its faces for a stretch in the plane, is up to 0.50 C/m² in size, with the film's normal along c. With that normal, e₃₁,f is +0.50 C/m² for a stretch along (x, y, z) = (0.00, 1.00, 0.00), against +0.46 for one across that. Of the +0.50, −0.77 comes from the electrons with the atoms held, and +1.27 from the atoms' shifts, to which the vibration at 221 cm⁻¹ (82% S and 14% Zn, by kinetic energy) gives +0.83. The harvesting figure e₃₁,f²/ε is up to 2.0 GPa, with the normal along c, where the film's relative permittivity is 14.2.", "In size, the largest longitudinal d is 6.7 pC/N, along c. The largest voltage coefficient g of a plate with electrodes on its faces, which is d over the free crystal's permittivity, both along its normal, is 51.7 mV m/N, along c. The largest shear coefficient of any cut is 12.7 pC/N in size, with the field along a, and the shear in a plane that contains the field. The hydrostatic coefficient, which is the polarisation that an equal pressure on all sides gives, is 1.3 pC/N in size. For a field along the polar axis, in whichever sense gives the larger result, the least of the three principal strain coefficients is −4.4 pC/N.", "The remaining notes are on the crystal's structure and ground state.", "Without spin–orbit coupling, a narrow gap in r²SCAN of a compound of Sb, Te, Hg or Tl can be too wide as well as too narrow."]}, "run_times": {"this_property": ["r²SCAN DFPT Γ-point phonons, permittivity and Born charges with their ground state (16 atoms, 72 k-points, 294-point k-mesh for the density and further k-points of its own for the field's response): 9.0 min on 16 vCPUs (Intel Xeon).", "r²SCAN single point with Berry-phase polarisation (16 atoms, 100 k-points): 36 s on 4 vCPUs (Intel Xeon).", "r²SCAN single point with Berry-phase polarisation, 6 runs (16 atoms, 100 k-points): 6 to 20 s each on 16 vCPUs, summing to 88 s.", "Together these used 2.8 vCPU-hours."]}}